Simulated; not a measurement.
{"formula": "Fe(SeO3)F", "space_group": "P2_1/c", "property": "effective masses", "method": {"name": "r²SCAN+U without spin–orbit coupling or phonons, as the bare bands' conductivity masses, averaged over each edge's carriers at 300 K", "program": "The DFT code and BoltzTraP2 26.3.1"}, "notes": ["A carrier's mass is the harmonic mean over directions.", "The distance to the next band is the least at one k-point, among the states within 0.1 eV of the edge.", "The moments are held in their order, which a real crystal may have lost at 300 K. Another order, even of nearly the same energy, can halve or double a heavy mass.", "Values are capped at 50 mₑ. A heavier mass is only rough, and the interpolation's noise can make it far too light.", "These masses can depend strongly on the U, and with the same U two codes differed by a quarter in one of our tests. Real carriers in such a crystal may hop as small polarons, which are left out.", "The remaining notes are on the crystal's structure and ground state.", "In our tests on oxides, the gap in r²SCAN with a U missed measured ones by 0.5 eV on average, and was about as often too wide as too narrow.", "r²SCAN+U can choose the wrong magnetic order, or give one to a crystal that really has none."], "caution": "Some of these results are doubtful; see the notes after them.", "values": {"electron_mass_mₑ": 44, "electron_masses_by_direction_mₑ": {"at 35° from a": 24, "at 35° from the normal to the ab plane": "over 50", "along b": "over 50"}, "electron_density_of_states_mass_mₑ": 21, "effective_density_of_conduction_states_at_300_K_per_cm3": 2.4e+21, "distance_to_the_next_conduction_band_of_its_spin_eV": 0.0, "hole_mass_mₑ": 11, "hole_masses_by_direction_mₑ": {"at 23° from a": 8.6, "at 23° from the normal to the ab plane": 12, "along b": 14}, "hole_density_of_states_mass_mₑ": 15, "effective_density_of_valence_states_at_300_K_per_cm3": 1.4e+21, "distance_to_the_next_valence_band_of_its_spin_eV": 0.0}, "structure": {"cell": {"a": 5.009, "b": 5.191, "c": 12.386, "beta": 105.5}, "sites": [["Fe", "4e", 0.1179, 0.2456, 0.0727], ["Se", "4e", 0.3184, 0.1437, 0.335], ["O", "4e", 0.0897, 0.0774, 0.21], ["O", "4e", 0.1127, 0.0612, 0.4243], ["O", "4e", 0.4823, 0.1255, 0.6522], ["F", "4e", 0.2371, 0.5644, 0.5075]], "relaxed_in": "r²SCAN+U (U = 2.5 eV on Fe)", "starting_structure": "a measured one from the Crystallography Open Database"}, "ground_state": {"method": "r²SCAN+U", "program": "dft", "energy_above_hull_meV_per_atom": 0, "magnetic_order": "antiferromagnetic"}, "notes_on_the_results": {"notes": ["Electrons: 23.9 mₑ at 35° from a, 70 at 35° from the normal to the ab plane and 85 along b, with a harmonic mean of 44.2. Their density-of-states mass, with all bands and valleys, is 20.7 mₑ. At the edge's own wavevector, the next band of its spin lies 0.05 eV higher. Among the states within 0.1 eV of the edge, that vertical distance falls to zero.", "The magnetic cell is twice as large as the crystal's primitive cell. That folds the bands, so the next band can be the same one, brought from another wavevector."], "on_the_method": {"known_error": "We have no test on magnets or on bands as narrow as its electrons' and holes', whose masses depend strongly on the functional and the U, and whose real carriers often hop as small polarons."}}, "run_times": {"this_property": ["r²SCAN+U single point with band energies, 7 runs (48 atoms, 60 k-points, spin-polarised): from 52 s (bands at 28 k-points) to 3.6 min (bands at 192 k-points) on 16 vCPUs, summing to 18 min.", "BoltzTraP2, band interpolation and Boltzmann transport (48 atoms, 44 bands, 362 irreducible k-points): 10 s on 4 vCPUs (AMD EPYC).", "Together these used 4.7 vCPU-hours."]}}